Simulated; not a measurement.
{"material": "amorphous Al₆₉Si₂₆B₅ oxide", "nominal_atomic_percent": {"Al": 26.24, "B": 1.9, "O": 61.98, "Si": 9.89}, "how_its_cells_were_made": "The learned potential PET-MAD-S 1.6 cooled 6 melts of about 100 atoms (starting temperature 4100 to 4500 K) at 110 to 120 K/ps, with its pressure corrected to DFT's, to 45% of their starting temperature, and then to 300 K in a few ps. VASP, in r²SCAN+rVV10 without spin, then relaxed each glass's atoms and volume at 0 K. Springs kept the hot anions from pairing. So fast a quench leaves more disorder than a real glass has, and the composition may really crystallise or unmix.", "cell": "Number 6 of 6. One cell's values scatter about the glass's.", "atoms_in_the_cell": {"Al": 26, "B": 2, "O": 62, "Si": 10}, "structure": {"method": "A learned potential's quench, last relaxed in r²SCAN+rVV10 by our DFT code.", "cubic_cell_side_angstrom": 10.714, "positions_angstrom": {"Al": [[1.89, 7.83, 2.76], [1.05, 9.93, 0.42], [5.33, 6.07, 6.2], [9.76, 8.22, 8.91], [6.24, 9.51, 5.21], [8.38, 4.07, 3.52], [1.01, 10.1, 7.58], [9.55, 2.86, 8.26], [6.53, 3.79, 1.37], [6.67, 1.81, 4.13], [3.05, 1.76, 3.6], [1.25, 7.29, 5.75], [1.68, 5.11, 0.38], [3.72, 5.47, 8.82], [0.95, 4.0, 4.24], [9.02, 8.3, 6.53], [9.99, 6.22, 4.33], [9.6, 1.71, 5.33], [4.06, 8.33, 4.36], [10.0, 4.16, 1.4], [2.83, 0.2, 9.43], [7.56, 0.41, 6.95], [3.52, 0.29, 6.28], [3.94, 5.34, 1.66], [3.99, 2.77, 10.28], [4.11, 3.6, 6.97]], "B": [[5.19, 1.14, 8.25], [1.25, 6.67, 8.7]], "O": [[8.4, 5.6, 4.29], [2.37, 0.68, 4.88], [0.68, 3.46, 0.61], [8.82, 7.06, 7.87], [5.45, 2.84, 0.52], [4.42, 1.12, 9.4], [10.05, 9.31, 7.57], [4.71, 2.31, 4.16], [2.16, 3.19, 3.37], [10.23, 4.14, 3.14], [0.96, 1.12, 7.16], [1.09, 10.12, 9.38], [3.64, 8.69, 2.59], [4.56, 1.64, 7.05], [3.91, 5.56, 7.1], [1.34, 9.3, 5.93], [0.29, 7.22, 9.46], [4.45, 9.8, 5.39], [0.74, 8.35, 1.06], [4.17, 3.74, 8.76], [6.43, 0.65, 8.22], [2.57, 3.19, 6.3], [1.28, 9.48, 3.27], [6.79, 1.15, 2.58], [7.59, 9.31, 6.4], [2.2, 1.86, 10.0], [2.53, 7.45, 4.47], [2.46, 6.33, 1.63], [0.21, 2.86, 5.41], [5.73, 5.48, 1.15], [8.84, 7.39, 1.31], [2.92, 10.29, 7.76], [7.34, 5.84, 9.78], [8.72, 9.01, 9.97], [6.51, 7.92, 0.37], [0.4, 3.57, 7.88], [0.15, 6.99, 2.97], [10.0, 2.03, 9.72], [2.03, 5.71, 9.39], [7.95, 9.84, 1.53], [5.37, 10.15, 1.18], [3.41, 0.69, 2.34], [3.24, 4.23, 0.47], [2.9, 9.93, 0.31], [5.38, 7.49, 5.18], [8.89, 1.59, 7.0], [8.28, 3.95, 1.59], [10.68, 5.69, 0.77], [1.53, 7.04, 7.45], [0.5, 0.76, 0.97], [6.7, 0.62, 5.41], [0.77, 5.55, 5.06], [4.7, 6.53, 9.75], [10.33, 0.27, 4.72], [8.31, 2.53, 4.44], [8.52, 4.26, 8.16], [4.21, 5.01, 3.34], [6.65, 5.97, 7.24], [5.31, 4.27, 5.64], [6.31, 9.37, 3.5], [10.12, 7.61, 5.41], [6.48, 3.74, 3.27]], "Si": [[10.41, 7.17, 1.43], [1.14, 2.67, 6.8], [5.05, 3.92, 4.08], [7.86, 5.71, 8.22], [6.07, 6.46, 10.56], [6.6, 10.33, 2.23], [1.06, 10.28, 4.62], [0.64, 1.95, 10.61], [3.85, 10.05, 1.65], [7.97, 8.56, 0.58]]}}, "density": {"method": "The volume that VASP's r²SCAN+rVV10 gave after the learned potential's quench.", "known_error": "It was 4% from the measured density (root mean square) in 45 oxide glasses and dense films.", "g_per_cm3": 2.69}, "thermal_conductivity": {"method": "Calculated by the harmonic theory of Allen and Feldman, in r²SCAN+rVV10 without spin, by our plane-wave PAW DFT code. That relaxed the cell's atoms again at its volume, to 0.003 eV/Å, and found its force constants by perturbation theory, at 500 eV and Γ. They were interpolated to 4×4×4 wavevectors, with the long-ranged forces of the Born charges. A mode's diffusivity sums its couplings to the others by the heat flux, and we gave that sum's delta function a Gaussian's standard deviation of 1.5 meV, which is four spacings of the lower half of the modes. The modes have Bose–Einstein statistics, and the structure is frozen at every temperature. Anharmonicity, the long free paths of sound waves, any electrons' heat and a film's interfaces are left out.", "known_error": "It usually reads low, and it failed its check on films. For about 55 bulk oxide glasses at room temperature, it gave a median 0.8 of the measured value, and 0.65 to 1.1 for eight in ten. About a quarter of those were measured as diffusivities, which we multiplied by our own heat capacities. For 19 oxide and nitride films the median was 0.8 too, but that range was 0.5 to 1.6, and it predicted the changes between one laboratory's films no better than assuming none. In–Zn and In–Ga–Zn oxides read 0.45 to 0.75, and no oxide of Hf or Zr could be checked. Other temperatures are nearly unchecked, and the cold values can be much lower still, as Si₃N₄'s was at 100 K.", "at_300_k_w_per_m_k": 1.07, "along_x_y_and_z_at_300_k_w_per_m_k": [1.16, 1.03, 1.03], "by_temperature_w_per_m_k": {"100 K": 0.456, "150 K": 0.687, "200 K": 0.858, "250 K": 0.983, "300 K": 1.07, "400 K": 1.19, "500 K": 1.27, "600 K": 1.31}}, "dielectric_response": {"method": "Perturbation theory in r²SCAN+rVV10 by our DFT code, on a shifted 2×2×2 mesh, with the ions' part from the harmonic modes at Γ. One soft mode can dominate that part in a cell.", "known_error": "These weren't themselves checked against measurements. In 356 oxide cells both constants were a median 2% above those of a method in VASP, whose static constant erred by about 25% against measured oxides. That one was 1.6 to 1.8 times too high for five of nine films with much La or Zr, and only 0.4 to 0.6 of the four highest measured constants, those of Nb₂O₅, SrTa₂O₆, LaLuO₃ and a bismuth borate.", "electronic_dielectric_constant": 2.51, "static_dielectric_constant": 6.34, "mean_born_charges_e": {"Al": 2.72, "B": 2.17, "O": -1.71, "Si": 3.12}}, "run_times": ["r²SCAN+rVV10 relaxation, perturbation theory with a field and Allen–Feldman sums in our DFT code (100 atoms): 378 s on 16 vCPUs (AMD EPYC)."]}